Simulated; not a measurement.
{"formula": "C14H18CdO12S2", "space_group": "P-1", "property": "electric field gradients and quadrupole couplings", "method": {"name": "r²SCAN+rVV10", "program": "dft", "known_error": "In our tests on 74 crystals, 83 quadrupole couplings of various elements lay typically 10% from the measured ones, and within 25% four times in five, though small ones can be far off."}, "notes": ["The gradients are for atoms at rest. Vzz is the tensor's principal value of largest size. A coupling is the size of eQVzz/h, for the isotope's tabulated quadrupole moment Q (Stone, IAEA, INDC(NDS)-0833, 2021). A site's number counts its element's sites in the structure's order.", "Our tests had no ²H. Where water or a CH₃, NH₃ or NH₄ group turns, a measured coupling is an average, and can be far smaller.", "The remaining notes are on the crystal's structure and ground state.", "The gap in r²SCAN+rVV10 is typically 20 to 30% too narrow, by our tests."], "caution": "Some of these results are doubtful; see the notes after them.", "values": {"sites": {"Cd": {"Vzz_1e21_V_per_m2": 5.31, "asymmetry": 0.44}, "H1": {"Vzz_1e21_V_per_m2": 3.56, "asymmetry": 0.12, "isotope": "2H", "quadrupole_coupling_size_MHz": 0.246, "highest_NQR_line_MHz": 0.192}, "H2": {"Vzz_1e21_V_per_m2": 2.86, "asymmetry": 0.04, "isotope": "2H", "quadrupole_coupling_size_MHz": 0.198, "highest_NQR_line_MHz": 0.15}, "H3": {"Vzz_1e21_V_per_m2": 3.42, "asymmetry": 0.12, "isotope": "2H", "quadrupole_coupling_size_MHz": 0.237, "highest_NQR_line_MHz": 0.185}, "H4": {"Vzz_1e21_V_per_m2": 2.88, "asymmetry": 0.03, "isotope": "2H", "quadrupole_coupling_size_MHz": 0.199, "highest_NQR_line_MHz": 0.151}, "H5": {"Vzz_1e21_V_per_m2": 2.89, "asymmetry": 0.02, "isotope": "2H", "quadrupole_coupling_size_MHz": 0.2, "highest_NQR_line_MHz": 0.151}, "H6": {"Vzz_1e21_V_per_m2": 2.8, "asymmetry": 0.07, "isotope": "2H", "quadrupole_coupling_size_MHz": 0.193, "highest_NQR_line_MHz": 0.149}, "H7": {"Vzz_1e21_V_per_m2": 3.4, "asymmetry": 0.13, "isotope": "2H", "quadrupole_coupling_size_MHz": 0.235, "highest_NQR_line_MHz": 0.184}, "H8": {"Vzz_1e21_V_per_m2": 2.29, "asymmetry": 0.12, "isotope": "2H", "quadrupole_coupling_size_MHz": 0.158, "highest_NQR_line_MHz": 0.123}, "H9": {"Vzz_1e21_V_per_m2": 3.68, "asymmetry": 0.13, "isotope": "2H", "quadrupole_coupling_size_MHz": 0.255, "highest_NQR_line_MHz": 0.199}, "C1": {"Vzz_1e21_V_per_m2": 3.07, "asymmetry": 0.19}, "C2": {"Vzz_1e21_V_per_m2": 3.33, "asymmetry": 0.05}, "C3": {"Vzz_1e21_V_per_m2": 3.4, "asymmetry": 0.06}, "C4": {"Vzz_1e21_V_per_m2": 2.98, "asymmetry": 0.13}, "C5": {"Vzz_1e21_V_per_m2": 3.64, "asymmetry": 0.81}, "C6": {"Vzz_1e21_V_per_m2": 2.45, "asymmetry": 0.85}, "C7": {"Vzz_1e21_V_per_m2": 2.29, "asymmetry": 0.65}, "O1": {"Vzz_1e21_V_per_m2": -13.5, "asymmetry": 0.73, "Vzz_axis": "at 84° to the line to its nearest atom, an H", "isotope": "17O", "quadrupole_coupling_size_MHz": 8.38, "highest_NQR_line_MHz": 2.32}, "O2": {"Vzz_1e21_V_per_m2": 13.7, "asymmetry": 0.12, "Vzz_axis": "towards a neighbouring S", "isotope": "17O", "quadrupole_coupling_size_MHz": 8.48, "highest_NQR_line_MHz": 2.54}, "O3": {"Vzz_1e21_V_per_m2": -14.0, "asymmetry": 0.26, "Vzz_axis": "at 88° to its shortest bond (to C)", "isotope": "17O", "quadrupole_coupling_size_MHz": 8.65, "highest_NQR_line_MHz": 2.56}, "O4": {"Vzz_1e21_V_per_m2": 12.5, "asymmetry": 0.13, "Vzz_axis": "at 44° to the line to its nearest atom, an H", "isotope": "17O", "quadrupole_coupling_size_MHz": 7.75, "highest_NQR_line_MHz": 2.32}, "O5": {"Vzz_1e21_V_per_m2": -13.4, "asymmetry": 0.76, "Vzz_axis": "at 88° to the line to its nearest atom, an H", "isotope": "17O", "quadrupole_coupling_size_MHz": 8.29, "highest_NQR_line_MHz": 2.28}, "O6": {"Vzz_1e21_V_per_m2": 13.8, "asymmetry": 0.29, "Vzz_axis": "towards a neighbouring S", "isotope": "17O", "quadrupole_coupling_size_MHz": 8.51, "highest_NQR_line_MHz": 2.51}, "S": {"Vzz_1e21_V_per_m2": -20.7, "asymmetry": 0.23, "isotope": "33S", "quadrupole_coupling_size_MHz": 34.7, "highest_NQR_line_MHz": 17.5}}}, "structure": {"cell": {"a": 5.673, "b": 6.899, "c": 11.709, "alpha": 94.99, "beta": 89.2, "gamma": 106.85}, "sites": [["Cd", "1a", 0, 0, 0], ["H", "2i", 0.0337, 0.6289, 0.8833], ["H", "2i", 0.0848, 0.7133, 0.2976], ["H", "2i", 0.1431, 0.2954, 0.1964], ["H", "2i", 0.1183, 0.6381, 0.5005], ["H", "2i", 0.0992, 0.1422, 0.5154], ["H", "2i", 0.1279, 0.0455, 0.7134], ["H", "2i", 0.3304, 0.4155, 0.9018], ["H", "2i", 0.3564, 0.6023, 0.7581], ["H", "2i", 0.4269, 0.646, 0.9443], ["C", "2i", 0.2625, 0.7465, 0.3397], ["C", "2i", 0.2816, 0.7023, 0.4519], ["C", "2i", 0.2759, 0.1697, 0.557], ["C", "2i", 0.2928, 0.1196, 0.6678], ["C", "2i", 0.4596, 0.2933, 0.3748], ["C", "2i", 0.4753, 0.8369, 0.2812], ["C", "2i", 0.5124, 0.745, 0.5042], ["O", "2i", 0.0842, 0.2924, 0.1178], ["O", "2i", 0.1902, 0.8342, 0.1103], ["O", "2i", 0.2572, 0.2486, 0.3271], ["O", "2i", 0.3307, 0.6243, 0.6754], ["O", "2i", 0.319, 0.5506, 0.8875], ["O", "2i", 0.3828, 0.1798, 0.9305], ["S", "2i", 0.4583, 0.9294, 0.1438]], "relaxed_in": "r²SCAN+rVV10", "starting_structure": "a measured one from the Crystallography Open Database"}, "ground_state": {"method": "r²SCAN+rVV10", "program": "dft", "energy_above_hull_meV_per_atom": 162, "magnetic_order": "none"}, "notes_on_the_results": {"notes": ["By Löwdin's projections, O2's p orbital along the axis of Vzz holds 1.43 electrons, and the two across it 1.80 each on average; O3's p orbital along the axis of Vzz holds 1.82 electrons, and the two across it 1.49 each on average; O6's p orbital along the axis of Vzz holds 1.41 electrons, and the two across it 1.80 each on average. These counts move charge from anions to cations, so they compare only between sites with like neighbours, and to about 0.03 electron. In our tests such counts followed large changes of a gradient, but not always those of about 10%.", "Where the asymmetry is near 1, Vzz's sign and axis say little.", "The remaining notes are on the crystal's structure and ground state.", "Its volume ends 7% smaller than in the measured structure from which it began. The calculation leaves out thermal and zero-point expansion."]}, "run_times": {"this_property": ["r²SCAN+rVV10 single point with electric field gradients (47 atoms, 100 k-points): 22 s on 16 vCPUs (AMD EPYC).", "r²SCAN+rVV10 single point (47 atoms, 100 k-points): 30 s on 16 vCPUs (AMD EPYC).", "Together these used 14 vCPU-minutes."]}}